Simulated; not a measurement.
{"formula": "K2TlInI4", "space_group": "P2/m", "property": "relaxed structure and formation energy", "method": {"name": "r²SCAN+rVV10", "program": "our DFT code"}, "notes": ["A learned potential took the relaxation's first steps, and DFT finished it. No distortion of lower symmetry was looked for, except any that an order of spins or orbitals brings, so the crystal may be unstable against one.", "The values with spin–orbit coupling rest on a further run, with no atom moved. All the others leave it out. In our tests on six compounds, our DFT code and VASP differed by 0.01 eV per atom on average in the coupling's effect on the formation energy.", "The hull is built from a list of measured and predicted phases of these elements, in the same method. Most of those were relaxed by a learned potential and then loosely by DFT, which in a few left the potential's cell as it was.", "Without spin–orbit coupling, which lowers free atoms of Tl, Pb, Bi and Po, the cohesive energy is too high.", "A label such as K1 counts that element's sites, in the structure's order.", "The formation energy is relative to bcc K, hcp Tl, fcc In and solid I₂.", "Our list of phases has no other structure of this formula, so none was compared.", "Without spin–orbit coupling, the gap in r²SCAN+rVV10 of a halide of Tl or Pb is typically about 10% too narrow.", "With spin–orbit coupling a gap in r²SCAN+rVV10 is usually too narrow, so it needn't be nearer the real one than the gap without."], "structure": {"cell": {"a": 8.519, "b": 4.92, "c": 8.602, "beta": 109.29}, "sites": [["K", "1a", 0, 0, 0], ["K", "1e", 0.5, 0.5, 0], ["Tl", "1f", 0, 0.5, 0.5], ["In", "1g", 0.5, 0, 0.5], ["I", "2m", 0.2512, 0, 0.7507], ["I", "2n", 0.2509, 0.5, 0.2499]], "relaxed_in": "r²SCAN+rVV10", "before_relaxation": {"source": "a calculated one from the Alexandria database", "space_group": "P2/m", "cell": {"a": 8.722, "b": 5.037, "c": 8.731, "beta": 109.44}, "sites": [["K", "1a", 0, 0, 0], ["K", "1e", 0.5, 0.5, 0], ["Tl", "1f", 0, 0.5, 0.5], ["In", "1g", 0.5, 0, 0.5], ["I", "2m", 0.2511, 0, 0.7488], ["I", "2n", 0.2516, 0.5, 0.2512]]}}, "values": {"formation_energy_eV_per_atom": -1.129, "energy_above_hull_meV_per_atom": 29, "cohesive_energy_eV_per_atom": 2.71, "band_gap_eV": 2.88, "gap_is_direct": true, "least_direct_gap_eV": 2.88, "density_g_per_cm3": 4.42, "volume_Å3_per_atom": 42.53, "magnetic_order": "none", "formation_energy_with_spin_orbit_eV_per_atom": -1.095, "band_gap_with_spin_orbit_eV": 2.67, "least_direct_gap_with_spin_orbit_eV": 2.67, "dimensions_of_bonding": 3, "is_polar": false, "nearest_neighbours_Å": {"K–I": 3.48, "In–I": 3.49, "Tl–I": 3.5}, "neighbours": {"K1": "6 I at 3.49 Å [KI₆ octahedron]", "K2": "6 I at 3.48 Å [KI₆ octahedron]", "Tl": "6 I at 3.50 Å [TlI₆ octahedron]", "In": "6 I at 3.49 Å [InI₆ octahedron]", "I1": "3 K (2 at 3.48 and 1 at 3.49 Å), 1 In at 3.49 Å and 2 Tl at 3.50 Å", "I2": "3 K (1 at 3.48 and 2 at 3.49 Å), 2 In at 3.49 Å and 1 Tl at 3.50 Å"}, "lowest_mixture_of_other_formulas": [{"formula": "KI", "space_group": "Fm-3m", "share_of_atoms": 0.5, "formation_energy_eV_per_atom": -1.693, "structure_is_from": "the Materials Project"}, {"formula": "InI", "space_group": "Cmcm", "share_of_atoms": 0.25, "formation_energy_eV_per_atom": -0.522, "structure_is_from": "the Materials Project"}, {"formula": "TlI", "space_group": "Cmcm", "share_of_atoms": 0.25, "formation_energy_eV_per_atom": -0.724, "structure_is_from": "the Materials Project"}], "energy_above_that_mixture_meV_per_atom": 29}, "notes_on_the_results": {"notes": ["Through its 6 I, Tl shares edges with 2 Tl and 4 In. Through its 6 I, In shares edges with 4 Tl and 2 In. That count leaves out K.", "No moments survive from a start with parallel spins.", "The band gap is direct, at the zone-boundary point k = (0, 0, 0.5). Here k is in the reciprocal axes of the conventional cell."], "on_the_method": {"known_error": "On compounds with a large volume per atom in our tests, it missed measured formation enthalpies by 0.06 eV per atom and volumes by 1.7% on average. Its competing phases and elements may have used any of our builds. Put on one zero, their energies agreed within 0.13 meV per atom in nine of ten, but about one magnetic run in fifty ended in another state."}}, "run_times": {"relaxation_and_ground_state": ["The learned potential PET-MAD, first guess at the structure, which DFT may not use (8 atoms): 12 s on 4 vCPUs (Intel Xeon).", "Our DFT code, r²SCAN+rVV10 single point, 2 runs (8 atoms): 6 s (16 k-points) and 10 s (32 k-points, spin-polarised) on 4 vCPUs (AMD EPYC).", "Our DFT code, r²SCAN+rVV10 relaxation, 2 runs (8 atoms): 7 s (32 k-points, 5 steps) and 7 s (120 k-points, 2 steps) on 16 vCPUs (AMD EPYC).", "Our DFT code, r²SCAN+rVV10 single point with band energies (8 atoms, 32 k-points, bands at 70 k-points): 9 s on 16 vCPUs (AMD EPYC).", "Our DFT code, r²SCAN+rVV10 single point with band energies, 2 runs (8 atoms, 32 k-points): 8 s (bands at 15 k-points) and 16 s (bands at 43 k-points) on 4 vCPUs (AMD EPYC).", "Our DFT code, r²SCAN+rVV10+SOC single point with band energies, 2 runs (8 atoms, 16 k-points): 6 s (bands at 14 k-points) and 6 s (with a search for the band edges over many further k-points) on 16 vCPUs (AMD EPYC).", "Together these used 13 vCPU-minutes."]}}